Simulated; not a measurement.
{"formula": "Y3VO5(OH)3", "space_group": "P2_1/m", "property": "electric field gradients and quadrupole couplings", "method": {"name": "r²SCAN+U (U = 1 eV on V)", "program": "dft", "known_error": "In our tests on 74 crystals, none a known magnet or with a U, 83 quadrupole couplings lay typically 10% from the measured ones, but small ones can be far off, and in four salts with nearly degenerate d orbitals Fe's Mössbauer splittings were mostly 1.6 to 3 times too large."}, "notes": ["The gradients are for atoms at rest. Vzz is the tensor's principal value of largest size. A coupling is the size of eQVzz/h, for the isotope's tabulated quadrupole moment Q (Stone, IAEA, INDC(NDS)-0833, 2021). A site's number counts its element's sites in the structure's order.", "The gradients are those of the magnetic state, whose order, uneven filling of the orbitals or slight distortion can give a site a gradient or an asymmetry that the structure's symmetry forbids. Where it makes a site's atoms differ, the largest is given. An NQR line leaves out the hyperfine field of that order, which would split it.", "Our tests had no ²H. Where water or a CH₃, NH₃ or NH₄ group turns, a measured coupling is an average, and can be far smaller.", "The remaining notes are on the crystal's structure and ground state.", "r²SCAN+U can choose the wrong magnetic order, or give one to a crystal that really has none.", "A U can give moments to a compound with one d electron that really has none, as it does the metal SrVO₃, and VO₂, whose ions really pair."], "caution": "The crystal's structure or ground state is in some doubt; see the notes after the results.", "structure": {"cell": {"a": 5.538, "b": 10.292, "c": 5.908, "beta": 105.21}, "sites": [["Y", "2e", 0.229, 0.25, 0.2035], ["Y", "4f", 0.3145, 0.0394, 0.6949], ["V", "2e", 0.8125, 0.25, 0.5399], ["O", "2e", 0.4309, 0.25, 0.894], ["O", "2e", 0.9309, 0.25, 0.8361], ["O", "4f", 0.004, 0.6251, 0.5971], ["O", "4f", 0.2715, 0.02, 0.0639], ["O", "4f", 0.4589, 0.6303, 0.5395], ["H", "2e", 0.6104, 0.25, 0.9139], ["H", "4f", 0.1569, 0.5451, 0.0907]], "relaxed_in": "r²SCAN+U (U = 1 eV on V)", "starting_structure": "a calculated one from the Materials Project"}, "values": {"sites": {"Y1": {"Vzz_1e21_V_per_m2": -3.28, "asymmetry": 0.05}, "Y2": {"Vzz_1e21_V_per_m2": -4.93, "asymmetry": 0.33}, "V": {"Vzz_1e21_V_per_m2": 11.7, "asymmetry": 0.06, "Vzz_axis": "towards a neighbouring O", "isotope": "51V", "quadrupole_coupling_size_MHz": 14.7, "highest_NQR_line_MHz": 3.14}, "O1": {"Vzz_1e21_V_per_m2": 11.1, "asymmetry": 0.01, "isotope": "17O", "quadrupole_coupling_size_MHz": 6.86, "highest_NQR_line_MHz": 2.06}, "O2": {"Vzz_1e21_V_per_m2": -1.1, "asymmetry": 0.22, "isotope": "17O", "quadrupole_coupling_size_MHz": 0.683, "highest_NQR_line_MHz": 0.203}, "O3": {"Vzz_1e21_V_per_m2": -3.02, "asymmetry": 0.55, "isotope": "17O", "quadrupole_coupling_size_MHz": 1.87, "highest_NQR_line_MHz": 0.533}, "O4": {"Vzz_1e21_V_per_m2": 12.1, "asymmetry": 0.15, "isotope": "17O", "quadrupole_coupling_size_MHz": 7.48, "highest_NQR_line_MHz": 2.23}, "O5": {"Vzz_1e21_V_per_m2": -3.66, "asymmetry": 0.64, "isotope": "17O", "quadrupole_coupling_size_MHz": 2.27, "highest_NQR_line_MHz": 0.637}, "H1": {"Vzz_1e21_V_per_m2": 4.01, "asymmetry": 0.01, "isotope": "2H", "quadrupole_coupling_size_MHz": 0.277, "highest_NQR_line_MHz": 0.208}, "H2": {"Vzz_1e21_V_per_m2": 4.33, "asymmetry": 0.01, "isotope": "2H", "quadrupole_coupling_size_MHz": 0.299, "highest_NQR_line_MHz": 0.225}}}, "ground_state": {"method": "r²SCAN+U", "program": "dft", "energy_above_hull_meV_per_atom": 0, "magnetic_order": "ferromagnetic", "kind_of_order_is_decided_in_this_method": false}, "notes_on_the_results": {"notes": ["By Löwdin's projections, V's d orbitals hold 3.25 electrons, and dxy + dx²−y² − (dxz + dyz)/2 − dz² is +0.57, with z along the axis of Vzz. These counts move charge from anions to cations, so they compare only between sites with like neighbours, and to about 0.03 electron. A positive imbalance makes Vzz more positive, but uneven p orbitals, which aren't counted, often outweigh it.", "The remaining notes are on the crystal's structure and ground state.", "The magnetic order is undecided, since the lowest states are too close to rank with confidence.", "The gap depends on the order: in r²SCAN+U and on the same k-points, another state, with opposed spins and no net moment, has a gap that is 0.07 eV wider.", "The electrons with a U may settle in several states, and this is the lowest that a search found in this cell."]}, "run_times": {"this_property": ["r²SCAN+U single point with electric field gradients (30 atoms, 126 k-points, spin-polarised): 29 s on 16 vCPUs (AMD EPYC).", "r²SCAN+U single point (30 atoms, 126 k-points, spin-polarised): 43 s on 16 vCPUs (AMD EPYC).", "Together these used 19 vCPU-minutes."]}}